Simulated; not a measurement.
{"material": "I4₁/amd WB(001) on P4/mmm TiAl(001)", "family": "joints between two conductors", "design": {"substrate": "TiAl", "film": "WB", "fit": 1}, "method": "One abrupt interface between two stoichiometric slabs in vacuum, at 0 K, with the film strained to the substrate. Indices are on the axes of each space group's standard setting. Each crystal was relaxed beforehand in r²SCAN+rVV10 in VASP. The learned potential PET-MAD ranked its faces and endings, and with D3 chose the arrangement, and but for magnetic metals and some other magnets set the film's thinning and inner displacements and each slab's far face, which DFT holds as they are. r²SCAN+rVV10 in our DFT code (PAW, 480 eV, dipole correction) relaxed up to 6 Å on each side of the interface, and the same atoms of each slab alone, for up to three pairs of endings. The values are those of the pair with the highest work of separation less the cost of its two cuts, which is the potential's less what the bare slabs gain in DFT.", "check_against_measurements": {"summary": "The works were compared with published values for 30 pairs. The 6 pairs of solid elements, whose values rest on estimated surface energies, were 0.27 J/m² off (root mean square), but the 24 of a metal on a carbide, nitride or boride, mostly measured as liquid drops and then raised by 28% (the median by which the solid metals' calculated surface energies exceed their liquids' measured surface tensions), were 1.3 J/m² too high on average, and their differences hardly beat predicting none (1.15 against 1.26 J/m²). The work functions of 41 faces, nearly all of elements, were 0.31 eV off, and 0.11 eV too low on average. Works between other compounds, and the distance, are unchecked. About a fifth of the library was added after this comparison: most of its magnets, ordered alloys and semimetals, every crystal of over 24 atoms, and those with Pr, Nd or a noble gas.", "properties": {"work of separation": {"bar": "missed, with an error in a change of 1.18 J/m², against a bar of 0.45 and 1.44 for predicting no change", "least_change_taken_as_resolved": "1.45 J/m²"}, "contact potential": {"bar": "missed, with an error in a change of 0.41 eV, against a bar of 0.30 and 0.82 for predicting no change", "least_change_taken_as_resolved": "0.45 eV"}}}, "warnings": ["Nothing tests how far the two crystals would react in time, or whether this interface could be grown. Other faces, endings or oxygen contents can give very different values."], "substrate": {"formula": "TiAl", "space_group": "P4/mmm", "lattice_lengths_A": [2.806, 2.806, 4.061], "face": "(001)", "cells_in_the_ending": 1, "outer_planes_before_relaxing": "Ti, Al at 2.0 Å", "on_the_relaxed_bare_face": "each element's outermost atom lies at a depth of 0.0 Å for Ti and 1.9 Å for Al", "bare_work_function_eV": 4.71}, "film": {"formula": "WB", "space_group": "I4_1/amd", "lattice_lengths_A": [3.123, 3.123, 16.836], "face": "(001)", "cells_in_the_ending": 1, "outer_planes_before_relaxing": "B, W at 0.7 Å, W at 2.5 Å", "on_the_relaxed_bare_face": "each element's outermost atom lies at a depth of 0.0 Å for B and 0.4 Å for W", "note": "The lattice lengths are the unstrained crystal's, and the bare levels the strained film's.", "bare_work_function_eV": 4.65}, "fit": "4 cells of WB(001) on 5 of TiAl(001), with [100] along [120], in 39.4 Å² and 78 atoms; the film is strained by +0.4% and +0.4% in the plane and −0.2% along its normal", "values": {"work_of_separation_J_per_m2": 5.73, "shortest_distance_across_A": 2.14, "contact_potential_eV": -0.06}, "standard_errors": {}, "definitions": {"work_of_separation_J_per_m2": "The energy to part the interface into two relaxed slabs, with the film still strained.", "shortest_distance_across_A": "The shortest distance between an atom of the substrate and one of the film.", "contact_potential_eV": "The film's work function less the substrate's, on the bare faces that join."}, "search": ["the learned potential PET-MAD, with D3's dispersion, relaxed 32 placings of 2 pairs of endings, and has a work of separation of 5.86 J/m² for this one", "TiAl ends, before relaxing and in one cell of its face, in Ti, Al at 2.0 Å", "WB ends, before relaxing and in one cell of its face, in B, W at 0.7 Å, W at 2.5 Å"], "other_endings": [], "bonding": "shortest distance across 2.14 Å (B–Ti, the film's atom first); contacts within 1.17 times their covalent radii and 0.7 Å of both atoms' shortest: B–Ti 22.9 per nm² at 2.14–2.50 Å, W–Ti 10.2 per nm² at 2.66 Å", "structure": {"cell_A": [[2.806, 5.612, 0.0], [-5.612, 2.806, 0.0], [0.0, 0.0, 38.4]], "symbols": "Al Ti Al Ti Al Ti Al Ti Al Ti Al Ti Al Ti Al Ti Al Ti Al Ti Al Ti Al Ti Al Ti Al Ti Al Ti B W W B B W W B B W W B B W W B B W W B B W W B B W W B B W W B B W W B B W W B B W W B B W W B", "substrate_atoms": 30, "positions_from_the_learned_potential_A": [[-1.41, 4.21, 7.64], [-2.81, 2.81, 9.55], [-1.4, 4.21, 11.59], [-2.8, 2.8, 13.6], [-1.4, 4.23, 15.62], [-2.76, 2.95, 17.64], [-1.41, 7.02, 7.64], [-2.81, 5.61, 9.55], [-1.4, 7.02, 11.59], [-2.81, 5.62, 13.6], [-1.38, 7.01, 15.62], [-2.95, 5.66, 17.64], [-4.21, 4.21, 7.64], [2.8, 5.61, 9.55], [-4.21, 4.21, 11.59], [-2.81, 8.41, 13.6], [-4.21, 4.21, 15.57], [-5.47, 2.75, 17.64], [1.4, 4.21, 7.64], [-0.0, 2.81, 9.55], [1.4, 4.21, 11.59], [-0.01, 2.8, 13.6], [1.38, 4.22, 15.62], [-0.05, 2.66, 17.64], [-1.41, 1.4, 7.64], [-0.0, 5.61, 9.55], [-1.4, 1.4, 11.59], [-0.0, 5.61, 13.6], [-1.41, 1.38, 15.63], [-0.0, 5.61, 17.68], [-4.21, 4.2, 30.76], [-0.7, 0.7, 30.28], [-4.21, 4.21, 28.46], [-3.51, 2.1, 27.83], [-4.91, 2.81, 26.74], [1.4, 4.91, 26.05], [-4.9, 2.82, 24.28], [-2.81, 3.51, 23.57], [-3.51, 2.11, 22.53], [-2.8, 7.01, 21.87], [-3.55, 2.07, 20.0], [-2.81, 7.01, 19.56], [-2.81, 7.01, 30.76], [0.7, 3.5, 30.28], [-2.8, 7.01, 28.46], [-2.1, 4.91, 27.83], [-3.51, 5.61, 26.74], [0.0, 2.1, 26.05], [-3.51, 5.59, 24.27], [-1.41, 6.32, 23.62], [-2.11, 4.9, 22.53], [-4.21, 4.21, 21.8], [-2.07, 4.86, 20.0], [-4.21, 4.21, 19.19], [-1.4, 2.8, 30.76], [-3.51, 2.1, 30.28], [-1.4, 2.8, 28.46], [-0.7, 0.7, 27.83], [-2.1, 1.4, 26.74], [-1.4, 6.31, 26.05], [-2.1, 1.42, 24.3], [0.01, 2.1, 23.57], [-0.69, 0.7, 22.53], [0.0, 5.61, 21.96], [-0.73, 0.74, 20.0], [0.0, 5.61, 19.81], [-0.0, 5.61, 30.76], [-2.11, 4.91, 30.28], [0.0, 5.61, 28.46], [0.7, 3.51, 27.83], [-0.7, 4.21, 26.74], [-2.81, 3.51, 26.05], [-0.71, 4.19, 24.3], [1.41, 4.9, 23.62], [0.7, 3.5, 22.53], [-1.4, 2.8, 21.86], [0.75, 3.53, 20.0], [-1.4, 2.8, 19.56]], "relaxed_positions_A": [[-1.41, 4.21, 7.64], [-2.81, 2.81, 9.55], [-1.4, 4.21, 11.59], [-2.8, 2.81, 13.6], [-1.4, 4.24, 15.63], [-2.74, 2.96, 17.66], [-1.41, 7.02, 7.64], [-2.81, 5.61, 9.55], [-1.4, 7.02, 11.59], [-2.81, 5.62, 13.6], [-1.38, 7.01, 15.63], [-2.96, 5.68, 17.66], [-4.21, 4.21, 7.64], [2.8, 5.61, 9.55], [-4.21, 4.21, 11.59], [-2.8, 8.41, 13.6], [-4.21, 4.21, 15.58], [-5.46, 2.74, 17.66], [1.4, 4.21, 7.64], [-0.0, 2.81, 9.55], [1.4, 4.21, 11.59], [-0.01, 2.8, 13.6], [1.38, 4.21, 15.63], [-0.07, 2.65, 17.66], [-1.41, 1.4, 7.64], [-0.0, 5.61, 9.55], [-1.4, 1.4, 11.59], [-0.0, 5.61, 13.61], [-1.41, 1.37, 15.63], [-0.0, 5.61, 17.67], [-4.21, 4.2, 30.79], [-0.7, 0.69, 30.31], [-4.21, 4.21, 28.49], [-3.51, 2.1, 27.86], [-4.91, 2.8, 26.78], [1.4, 4.91, 26.09], [-4.91, 2.82, 24.31], [-2.81, 3.51, 23.59], [-3.51, 2.1, 22.56], [-2.81, 7.01, 21.9], [-3.56, 2.07, 20.03], [-2.81, 7.01, 19.58], [-2.81, 7.01, 30.79], [0.7, 3.5, 30.31], [-2.81, 7.01, 28.49], [-2.11, 4.91, 27.86], [-3.51, 5.61, 26.78], [-0.0, 2.1, 26.09], [-3.52, 5.59, 24.31], [-1.41, 6.32, 23.65], [-2.11, 4.9, 22.56], [-4.21, 4.21, 21.82], [-2.08, 4.86, 20.03], [-4.21, 4.21, 19.25], [-1.41, 2.8, 30.79], [-3.51, 2.1, 30.31], [-1.4, 2.8, 28.49], [-0.7, 0.7, 27.86], [-2.11, 1.4, 26.78], [-1.4, 6.31, 26.09], [-2.1, 1.42, 24.33], [0.0, 2.1, 23.59], [-0.7, 0.7, 22.56], [-0.0, 5.61, 21.98], [-0.73, 0.75, 20.03], [-0.0, 5.61, 19.81], [-0.0, 5.61, 30.79], [-2.11, 4.9, 30.31], [0.0, 5.61, 28.49], [0.7, 3.5, 27.86], [-0.7, 4.21, 26.78], [-2.81, 3.5, 26.09], [-0.71, 4.19, 24.33], [1.41, 4.9, 23.65], [0.7, 3.5, 22.56], [-1.4, 2.8, 21.88], [0.75, 3.53, 20.03], [-1.4, 2.8, 19.57]], "largest_force_eV_per_A": 0.02}, "run_times": ["structure search with the learned potential PET-MAD and D3 (78 atoms): 107 s on 16 vCPUs (Intel Xeon).", "r²SCAN+rVV10 relaxation of a slab in our DFT code, 3 runs (30 to 78 atoms): 45 to 228 s each on 16 vCPUs (AMD EPYC, Intel Xeon).", "r²SCAN+rVV10 single point of a slab in our DFT code, 3 runs (30 to 78 atoms): 31 to 107 s each on 16 vCPUs (AMD EPYC)."]}